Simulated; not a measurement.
{"formula": "KAg2SbS4", "space_group": "I-42m", "property": "the gap's shift by zero-point motion and by warming, and its slope", "method": {"name": "the gap with temperature, starting from the crystal as relaxed in r²SCAN+rVV10", "program": "VASP 6.6.1; our DFT code; the learned potential PET-OMAD", "settings": {"functional": "r2SCAN"}, "run_in": "r²SCAN", "in_general": "Second-order perturbation theory (Allen, Heine and Cardona, non-adiabatic) shifts the ground state's band edges by PBEsol's or r²SCAN's harmonic phonons, corrected for long polar waves. Thermal expansion comes from a learned potential, which relaxes the crystal itself, and its effect from the ground state's method. Anharmonicity, spin–orbit coupling and excitons are omitted. PBE's zero-point shifts mostly lie within 25% of measured ones (Miglio and others, 2020), and slopes are usually too gentle. A run that names no functional takes r²SCAN where the tool allows that for the crystal, and otherwise PBEsol. In our tests on 15 crystals, r²SCAN's zero-point shifts were 40% over measured ones at the median. PBEsol's shifts are ABINIT's or Quantum ESPRESSO 7.5's, with our own pseudopotentials. r²SCAN's are VASP's, from displaced supercells. Our scripts join the sums and work out α, the expansion, supercells' force constants and, outside ABINIT, the longest waves."}, "values": {"zero-point_shift_of_the_gap_with_r²SCAN's_phonons_in_meV": null, "shift_of_the_gap_at_300_K_from_the_static_crystal's_with_r²SCAN's_phonons_in_meV": null, "change_of_the_gap_with_temperature_near_300_K_with_r²SCAN's_phonons_in_meV/K": null, "change_of_the_gap_with_temperature_near_300_K_at_a_fixed_lattice_with_r²SCAN's_phonons_in_meV/K": null, "zero-point_shift_of_the_gap_at_a_fixed_lattice_with_r²SCAN's_phonons_in_meV": null, "shift_of_the_gap_at_300_K_at_a_fixed_lattice_with_r²SCAN's_phonons_in_meV": null, "band_gap_at_300_K_with_r²SCAN's_phonons_in_eV": null, "Fröhlich_coupling_α_of_the_more_strongly_coupled_carrier_with_r²SCAN's_phonons": null}, "structure": {"cell": {"a": 6.865, "c": 8.349}, "sites": [["K", "2a", 0, 0, 0], ["Ag", "4d", 0, 0.5, 0.25], ["Sb", "2b", 0, 0, 0.5], ["S", "8i", 0.1996, 0.1996, 0.3409]], "relaxed_in": "r²SCAN+rVV10", "starting_structure": "a measured one from the Crystallography Open Database"}, "notes_on_the_results": {"notes": ["The gap with temperature, by the non-adiabatic theory of Allen, Heine and Cardona in VASP, with r²SCAN's electrons and harmonic phonons in the ground state's own cell: no result. In r²SCAN it has an imaginary phonon, of 2i meV, at Γ, so there are no harmonic vibrations to average over. So soft a mode depends on the functional and the meshes, and needn't mean that the crystal distorts."]}, "run_times": {"this_calculation": ["Our DFT code, r²SCAN single point (8 atoms, 5×5×5 k-mesh): 7 s on 4 vCPUs (AMD EPYC).", "Our DFT code, r²SCAN DFPT permittivity and Born charges with their ground state (8 atoms, 5×5×5 k-mesh, 5×5×5 k-mesh for the density and further k-points of its own for the field's response): 24 s on 16 vCPUs (AMD EPYC).", "The learned potential PET-OMAD, relaxation, and quasi-harmonic phonons in supercells (8-atom unit cell): 1.9 min on 4 vCPUs (AMD EPYC)."]}}